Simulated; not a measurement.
{"formula": "Na2LiAu3", "space_group": "P6_3/mmc", "property": "orbital make-up of the electronic states", "method": {"name": "r²SCAN, with Löwdin's projections of the states", "program": "our DFT code", "known_error": "In our tests on 61 crystals, our DFT code and VASP agreed within 0.05 eV on a centre and 1 point on a share nine times in ten, but another choice of orbitals often changes a share by 10 to 60% of itself, and typically moves a centre by 0.1 eV, or by 0.3 for an early metal's d and 0.7 for a metal's p."}, "notes": ["Our DFT code projects the states on free atoms' orbitals, made orthogonal by Löwdin's method, and our own script averages over energy, so counts and shares are approximate.", "A shell's centre is the mean energy of the middle 80% of its filled states, over all its element's atoms, and its marks are the means around their 10% and 90% points. Its count includes its share of the bonds, so a formally empty shell has one too.", "Energies are from the Fermi level, and states are counted down to −12 eV. A shell may have gaps between its marks, so its centre is a mean and needn't be a level. Weight in a distant band can pull a mark far out, and the centre too.", "Densities of states are of both spins, and are converged to about 5%, except beside narrow peaks and in dips. Those at the Fermi level are averaged over about 0.1 eV, so beside a steep edge they take in its tail.", "These states are calculated without spin–orbit coupling, which would split Au 5d."], "caution": "Some of these results are doubtful; see the notes after them.", "structure": {"cell": {"a": 5.567, "c": 8.586}, "sites": [["Na", "4f", "1/3", "2/3", 0.0691], ["Li", "2a", 0, 0, 0], ["Au", "6h", 0.832, 0.664, 0.25]], "relaxed_in": "r²SCAN", "starting_structure": "a calculated one from the Materials Project"}, "values": {"filled_shells": {"Au 5d": {"electrons_per_atom": 9.8, "centre_eV": -4.6, "lower_mark_eV": -5.9, "upper_mark_eV": -3.3}}, "states_at_the_fermi_level_per_eV_per_atom": 0.25, "mean_states_per_eV_per_atom_in_ranges_from_the_fermi_level": {"−1.5 to 0 eV": 0.22, "−0.3 to 0 eV": 0.24, "0 to 0.3 eV": 0.26, "0 to 1.5 eV": 0.32}, "shares_at_the_fermi_level_percent": {"Au 5d": 11, "the rest": 89}, "states_at_the_fermi_level_per_eV_per_atom_of_its_element": {"Au 5d": 0.057}}, "ground_state": {"method": "r²SCAN", "program": "our DFT code", "energy_above_hull_meV_per_atom": 0, "magnetic_order": "none"}, "notes_on_the_results": {"notes": ["Within 1.5 eV of the Fermi level the density of states, per eV and atom and averaged over about 0.1 eV, is highest (0.40) at +1.20 eV. Within 1.5 eV of the Fermi level it is lowest (0.18) at the lower end of that range.", "The rest of the states lies in shells that aren't named, such as most elements' outer s, or in no orbital, as between the atoms. At the Fermi level it is so large that the named shells are a poor description. Most metals' empty p shells aren't projected on, so their neighbours' counts and shares take in part of that weight."]}, "run_times": {"this_property": ["Our DFT code, r²SCAN single point with density of states (12 atoms, 256 k-points, 1,568-point k-mesh for the density of states): 13 s on 16 vCPUs (AMD EPYC)."]}}